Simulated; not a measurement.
{"formula": "SrLaFeSnO6", "space_group": "Pc", "property": "band gap and magnetic moments under pressure", "method": {"name": "r²SCAN+U (U = 2.5 eV on Fe), from cells of slightly less and more volume with the shape and atoms relaxed, at 0 K", "program": "dft", "known_error": "In our tests of r²SCAN on nine mostly stiff crystals without moments, the gap's dE/d ln V was on average 1.0 eV from the measured one and its dE/dP 7 meV per GPa, though a soft crystal's error per GPa can be many times that, and those tests say nothing of a magnet's slopes."}, "notes": ["The slopes leave out spin–orbit coupling, which can change them.", "The remaining notes are on the crystal's structure and ground state.", "In our tests on oxides, the gap in r²SCAN with a U missed measured ones by 0.5 eV on average, and was about as often too wide as too narrow.", "r²SCAN+U can choose the wrong magnetic order, or give one to a crystal that really has none."], "caution": "Some of these results are doubtful; see the notes after them.", "structure": {"cell": {"a": 5.644, "b": 5.68, "c": 9.771, "beta": 125.16}, "sites": [["Sr", "2a", 0, 0.2231, 0], ["La", "2a", 0.4846, 0.2874, 0.4993], ["Fe", "2a", 0.2445, 0.2481, 0.7504], ["Sn", "2a", 0.7441, 0.2466, 0.2498], ["O", "2a", 0.0064, 0.4708, 0.7877], ["O", "2a", 0.0783, 0.0371, 0.292], ["O", "2a", 0.4264, 0.4731, 0.2117], ["O", "2a", 0.4906, 0.0421, 0.7078], ["O", "2a", 0.5586, 0.2707, 0.9974], ["O", "2a", 0.9128, 0.236, 0.5016]], "relaxed_in": "r²SCAN+U (U = 2.5 eV on Fe)", "starting_structure": "a calculated one from the Materials Project"}, "values": {"gap_slope_with_pressure_meV_per_GPa": null, "gap_slope_with_log_volume_eV": null, "least_direct_gap_slope_with_log_volume_eV": -0.19, "log_moment_slope_with_log_volume": 0.02, "hydrostatic_bulk_modulus_GPa": 167}, "ground_state": {"method": "r²SCAN+U", "program": "dft", "energy_above_hull_meV_per_atom": 24, "band_gap_eV": 2.79, "band_gap_with_spin_orbit_eV": 2.77, "magnetic_order": "antiferromagnetic"}, "notes_on_the_results": {"notes": ["With 2% less and more volume (steps of 0.02 in ln V), and the shape and atoms relaxed, in the same magnetic order, the pressure changes by +3.50 and −3.20 GPa, which is a bulk modulus of 167 GPa. Each 1% of volume changes a by 0.27%, b by 0.39% and c by 0.32%, and the angles too.", "The r²SCAN+U gap changes by 0 meV when squeezed and by −8 meV when stretched. Those make no single slope. The squeezed side alone gives a dE/d ln V of 0.00 eV and the stretched side −0.42, and neither counts as a result.", "The least direct gap changes by 0 meV when squeezed and by −8 meV when stretched, so its dE/d ln V is −0.19 eV and its dE/dP is 1.1 meV per GPa. The two sides differ, so that slope is rough.", "The integral of the spin density's size, which is 0.49 μB per atom, changes by −0.04% when squeezed and by +0.04% when stretched, so d ln m/d ln V is 0.02.", "A slope of under 1 eV in the volume is within the method's error, so even its sign is unsure."]}, "run_times": {"this_property": ["r²SCAN+U relaxation in a fixed cell, 7 runs (40 atoms, 75 k-points, spin-polarised): from 57 s (1 step) to 2.5 min (4 steps) on 16 vCPUs (AMD EPYC), summing to 12 min.", "r²SCAN+U single point with band energies, 3 runs (40 atoms, 75 k-points, bands at 38 k-points, spin-polarised): 82 to 93 s each on 16 vCPUs (AMD EPYC), summing to 4.4 min.", "Together these used 4.5 vCPU-hours."]}}